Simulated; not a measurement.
{"formula": "Sr3MgRh2O9", "space_group": "P-3m1", "property": "altermagnetism and spin splitting", "method": {"name": "r²SCAN", "program": "dft", "known_error": "Its classing of a given order agreed with a second analysis for all 137 antiferromagnets in our tests, so it is as sure as the calculated order and structure."}, "notes": ["These values belong to the calculated collinear order, which may well not be the real one, and another order would have others.", "The remaining notes are on the crystal's structure and ground state.", "Without a U, r²SCAN can turn an insulating oxide or halide with moments into a metal.", "r²SCAN can give a metal moments that are too large, or that the real one lacks, and can choose the wrong order."], "caution": "The crystal's structure or ground state is in some doubt; see the notes after the results.", "structure": {"cell": {"a": 5.553, "c": 6.814}, "sites": [["Sr", "1a", 0, 0, 0], ["Sr", "2d", "1/3", "2/3", 0.3388], ["Mg", "1b", 0, 0, 0.5], ["Rh", "2d", "1/3", "2/3", 0.831], ["O", "3e", 0.5, 0, 0], ["O", "6i", 0.1709, 0.8291, 0.6723]], "relaxed_in": "r²SCAN", "starting_structure": "a calculated one from the Alexandria database"}, "values": {"is_altermagnet": false, "largest_spin_moment_within_a_sphere_μB": 0.88}, "ground_state": {"method": "r²SCAN", "program": "dft", "energy_above_hull_meV_per_atom": 0, "magnetic_order": "antiferromagnetic"}, "notes_on_the_results": {"notes": ["In the calculated order, spins are parallel out to 3.95 Å, and opposed in all of the Rh–Rh pairs at 5.53 Å and in none at 5.55 Å. The real crystal's pattern can be another.", "It isn't an altermagnet, since a translation takes one spin's atoms to the other's, which makes the two spins' bands the same at every k-point. None of the orders that were searched is one.", "The remaining notes are on the crystal's structure and ground state.", "The Rh ions lie on a symmetry axis and, by a rough count from the net moment, may have their d level partly filled. Uniform strains that split it led to no clearly lower state, but no run started from a Jahn–Teller distortion that alternates from ion to ion. So r²SCAN could have missed a gap that needs such a distortion, or an order of the orbitals or charges.", "The ground state leaves out spin–orbit coupling, which is strong on Rh, and can change or remove the moments, and with them the order and any gap."]}}